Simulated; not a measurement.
{"formula": "Cu2HgSnSe3S", "space_group": "Cm", "property": "point defect", "of": {"defect": "S vacancy"}, "method": {"name": "r²SCAN supercell at one k-point, searched from several starting structures in PBEsol, corrected for its size, and set against HSE06's band edges", "program": "VASP 6.6.1, with our DFT code for the band edges and the permittivity, and pydefect 0.10.1 for the correction", "known_error": "Seven anion vacancies' levels were 0.6 eV from measured ones on average; formation energies were 0.5 eV off for Schottky and Frenkel pairs, nearly all in halides, and a like calculation of neutral oxygen vacancies was 0.8 eV off; those tests had no host whose gap r²SCAN closes."}, "notes": ["The remaining notes are on the crystal's structure and ground state.", "r²SCAN puts Cu's and Ag's filled d levels too high, so such a compound's gap is typically 0.6 to 1.1 eV too narrow, and can close."], "caution": "Some of these results are doubtful; see the notes after them.", "structure": {"cell": {"a": 8.185, "b": 8.199, "c": 6.979, "beta": 125.59}, "sites": [["Cu", "4b", 0, 0.2354, 0], ["Hg", "2a", 0.4898, 0, 0.4815], ["Sn", "2a", 0.9987, 0, 0.4839], ["Se", "2a", 0.611, 0, 0.1987], ["Se", "4b", 0.1371, 0.2431, 0.7715], ["S", "2a", 0.0982, 0, 0.2107]], "relaxed_in": "r²SCAN", "starting_structure": "a calculated one from the Open Quantum Materials Database"}, "values": {"host_band_gap_eV": 0.41, "stable_charges": [0], "further_charges_may_be_stable": true, "transition_levels": [], "formation_energy_with_fermi_level_at_valence_band_top_eV": {"0": 0.98}, "formation_energy_with_fermi_level_in_mid_gap_eV": 0.98, "growth_for_these_energies": {"favours_the_defect": "most", "chemical_potentials_from_elements_at_0_K_eV": {"S": -0.7}, "in_equilibrium_with": ["the phases into which the crystal would decompose, in its place", "elemental Hg", "solid HgSe from the Materials Project", "solid SnSe from the Materials Project", "solid Cu₃SnS₄ from Alexandria", "solid Cu₂HgSnSe₄ from the Materials Project"]}, "opposite_growth": {"chemical_potentials_from_elements_at_0_K_eV": {"S": -0.55}, "in_equilibrium_with": ["the phases into which the crystal would decompose, in its place", "solid HgSe from the Materials Project", "solid SnSe from the Materials Project", "solid Cu₃SnS₄ from Alexandria", "solid Cu₂HgSnSe₄ from the Materials Project", "solid SnSe₂ from the Materials Project"], "adds_to_formation_energy_eV": 0.15}}, "ground_state": {"method": "r²SCAN", "program": "our DFT code", "energy_above_hull_meV_per_atom": 11, "magnetic_order": "none"}, "notes_on_the_results": {"notes": ["Charges from +2 to 0 were calculated, in a supercell of 48 atoms whose images lie 10.8 Å apart. There, at one mean-value k-point, away from Γ, VASP relaxed six defect structures with PBEsol, and then, with r²SCAN, the best at each charge that the defect held. A relaxation stops, often at its first step in the second functional, once it is predicted to gain under 4 meV more in the first or 8 meV in the second, and that gain is counted. One that runs out of steps may have up to 50 meV left. The size correction (after Kumagai and Oba) uses a static permittivity of 16.1 to 18.6 by axis, from our DFT code's perturbation theory with r²SCAN. That functional gives this crystal next to no gap, so the permittivity is a rough one, from a coarse k-mesh that avoids the points of high symmetry.", "Aligned by the mean electrostatic potential, HSE06's valence-band top lies 0.53 eV below r²SCAN's, and its conduction-band bottom 0.12 eV below r²SCAN's, whose gap is 0.00 eV with the supercell's settings. Since its bands meet or nearly do, r²SCAN's edges needn't be the same states as HSE06's, so whatever rests on them is rough. Spin–orbit coupling is left out, and may narrow that gap by up to a few tenths of an eV. Unless it is said below, a deep level stays put while those edges move, so its depth changes by that edge's shift.", "The defect is neutral at every Fermi level, with no level in the gap.", "At a charge of 0, its 2 nearest Cu (at first 2.27 Å away) move about 0.75 Å outwards, its nearest Sn (at first 2.47 Å away) moves about 0.6 Å inwards, and its nearest Hg (at first 2.61 Å away) moves about 0.6 Å outwards.", "These energies put the crystal 11 meV per atom above its competing phases of other formulas, which is within the functional's error, so it is taken as level with them, which narrows the chemical potentials' range or fixes them.", "No run was made at a negative charge, since the search stops where PBEsol shows no level of the defect's own for more electrons, so such a state isn't ruled out."]}, "run_times": {"this_property": ["Our DFT code, r²SCAN single point (8 atoms, 60 k-points): 9 s on 4 vCPUs (Intel Xeon 6975P-C).", "Our DFT code, HSE06 single point with band energies, 2 runs (8 atoms, 75 k-points): 86 s (bands at 5 k-points) and 2.2 min (bands at 3 k-points) on 16 vCPUs (AMD EPYC).", "Our DFT code, HSE06 single point (8 atoms, 75 k-points): 80 s on 16 vCPUs (AMD EPYC).", "Our DFT code, r²SCAN single point with band energies (8 atoms, 100 k-points, bands at 4 k-points): 17 s on 4 vCPUs (Intel Xeon 6975P-C).", "Our DFT code, r²SCAN DFPT permittivity and Born charges with their ground state (8 atoms, 45 k-points): 6.6 min on 4 vCPUs (AMD EPYC 9R45).", "Our DFT code, r²SCAN DFPT Γ-point phonons with their ground state (8 atoms, 45 k-points): 35 min on 4 vCPUs (AMD EPYC 9R45).", "pydefect, finite-size charge corrections, 3 runs: 2 s each on 4 vCPUs (AMD EPYC), summing to 6 s.", "Its runs, timed or not, include those on the perfect crystal, and any on an element, but not those behind its hull of competing phases."]}}